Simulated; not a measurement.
{"formula": "Mg3Pd4Al2", "space_group": "P-3m1", "property": "electric field gradients and quadrupole couplings", "method": {"name": "r²SCAN", "program": "our DFT code", "known_error": "In our tests on 74 crystals, 83 quadrupole couplings of various elements lay typically 10% from the measured ones, and within 25% four times in five, though small ones can be far off."}, "notes": ["The gradients are for atoms at rest. Vzz is the tensor's principal value of largest size. A coupling is the size of eQVzz/h, for the isotope's tabulated quadrupole moment Q (Stone, IAEA, INDC(NDS)-0833, 2021). A site's number counts its element's sites in the structure's order."], "caution": "Some of these results are doubtful; see the notes after them.", "values": {"sites": {"Mg1": {"Vzz_1e21_V_per_m2": 0.04, "asymmetry": 0.0, "isotope": "25Mg", "quadrupole_coupling_size_MHz": 0.215, "highest_NQR_line_MHz": 0.064}, "Mg2": {"Vzz_1e21_V_per_m2": 0.04, "asymmetry": 0.0, "isotope": "25Mg", "quadrupole_coupling_size_MHz": 0.202, "highest_NQR_line_MHz": 0.061}, "Pd1": {"Vzz_1e21_V_per_m2": -4.19, "asymmetry": 0.0, "isotope": "105Pd", "quadrupole_coupling_size_MHz": 66.9, "highest_NQR_line_MHz": 20.1}, "Pd2": {"Vzz_1e21_V_per_m2": 0.35, "asymmetry": 0.0, "isotope": "105Pd", "quadrupole_coupling_size_MHz": 5.62, "highest_NQR_line_MHz": 1.69}, "Al": {"Vzz_1e21_V_per_m2": 0.74, "asymmetry": 0.0, "Vzz_axis": "along c (towards a neighbouring Pd)", "isotope": "27Al", "quadrupole_coupling_size_MHz": 2.64, "highest_NQR_line_MHz": 0.791}}}, "structure": {"cell": {"a": 4.374, "c": 8.36}, "sites": [["Mg", "1a", 0, 0, 0], ["Mg", "2d", "1/3", "2/3", 0.426], ["Pd", "2c", 0, 0, 0.3218], ["Pd", "2d", "1/3", "2/3", 0.1079], ["Al", "2d", "1/3", "2/3", 0.7916]], "relaxed_in": "r²SCAN", "starting_structure": "a calculated one from the Alexandria database"}, "ground_state": {"method": "r²SCAN", "program": "our DFT code", "energy_above_hull_meV_per_atom": 46, "magnetic_order": "none"}, "notes_on_the_results": {"notes": ["By Löwdin's projections, Al's p orbital along the axis of Vzz holds 0.93 electrons, and the two across it 0.92 each on average. These counts move charge from anions to cations, so they compare only between sites with like neighbours, and to about 0.03 electron. In our tests an imbalance of under 0.2 electron followed the gradient poorly.", "The gradient at Pd1 and Pd2 is what is left of large parts that cancel. In our repeats of gradients over 0.3 × 10²¹ V/m² that passed our other checks, our DFT code's and VASP's sizes differed by over a quarter at 3 of 36 sites of Pd and 12 of 55 of Pt.", "At Mg1, Mg2, Pd1 and Pd2, a coarser mesh of k-points may change the gradient by up to a quarter, or by 0.04 × 10²¹ V/m² where it is small."]}, "run_times": {"this_property": ["Our DFT code, r²SCAN single point with electric field gradients, 2 runs (9 atoms): 9 s (1,800 k-points) and 15 s (3,630 k-points) on 16 vCPUs (AMD EPYC).", "Our DFT code, r²SCAN single point (9 atoms, 726 k-points): 20 s on 4 vCPUs (AMD EPYC).", "Together these used 7.7 vCPU-minutes."]}}